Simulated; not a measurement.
{"formula": "Li3NiCoMnO6", "space_group": "C2", "property": "relaxed structure and ground state", "method": {"name": "PBE0", "program": "dft", "in_general": "The crystal is relaxed with density functional theory in a plane-wave PAW code, using PBE0, a hybrid functional with a quarter of exact exchange, with spin. DFT starts from a learned potential's guess (PET-MAD or PET-OMat) where that lies near the starting structure, and from the starting structure too where the guess goes far. A few collinear magnetic orders are tried wherever a moment survives, and the relaxation keeps the starting symmetry unless such an order lowers it. All this is at 0 K, for perfectly ordered crystals, without zero-point energy, spin–orbit coupling, a Hubbard U or long-range dispersion forces. Here r²SCAN relaxes each crystal first and searches its magnetic orders. PBE0 then relaxes it again on a coarser k-mesh, and its energy is corrected to the usual mesh by the change that r²SCAN shows between the two. In HSE06, where we tested it, that leaves an error of about 2 meV per atom in an insulator, and up to 20 in a metal. Where both functionals give a crystal no moments and a gap of over 0.15 eV, and r²SCAN shows that the coarser mesh displaces its structure, that is corrected in the same way.", "caveats": ["The hcp Co that was compared keeps the crystal's symmetry. In our tests in HSE06, a state of its d orbitals with lower symmetry lay up to 0.11 eV per atom below that, though still above fcc Co.", "Elemental Ni's magnetic order and energy are in doubt, since its d orbitals have several states. In our tests in HSE06, a ferromagnet of lower symmetry lay 0.05 eV per atom below the cubic one that was compared.", "If this gap lies between the filled and the empty d levels of Co, a hybrid may overstate it, since in pyrite HSE06 sets such levels over 1 eV farther apart than GW does (Zhang and Jiang, 2021, Front. Chem. 9, 747972).", "The real crystal has Ni, Co and Mn mixed on one site. This is an ordered model of it."]}, "structure": {"cell": {"a": 4.943, "b": 8.542, "c": 5.01, "beta": 109.35}, "sites": [["Li", "2a", 0, 0, 0], ["Li", "2a", 0, 0.3331, 0], ["Li", "2a", 0, 0.6704, 0], ["Ni", "2b", 0, 0.1671, 0.5], ["Co", "2b", 0, 0.8337, 0.5], ["Mn", "2b", 0, 0.5, 0.5], ["O", "4c", 0.2205, 0.6652, 0.7241], ["O", "4c", 0.2466, 0.4907, 0.2797], ["O", "4c", 0.2498, 0.345, 0.7222]], "relaxed_in": "PBE0", "starting_structure": "a calculated one from the Materials Project", "before_relaxation": {"space_group": "C2", "cell": {"a": 5.041, "b": 8.854, "c": 5.12, "beta": 108.85}, "sites": [["Li", "2a", 0, 0, 0], ["Li", "2a", 0, 0.3322, 0], ["Li", "2a", 0, 0.6652, 0], ["Ni", "2b", 0, 0.1656, 0.5], ["Co", "2b", 0, 0.8304, 0.5], ["Mn", "2b", 0, 0.4996, 0.5], ["O", "4c", 0.2273, 0.658, 0.7309], ["O", "4c", 0.2406, 0.496, 0.2742], ["O", "4c", 0.2451, 0.3435, 0.7255]]}}, "values": {"volume_Å3_per_atom": 8.32, "density_g_per_cm3": 4.81, "formation_energy_eV_per_atom": -1.829, "band_gap_eV": 4.23, "least_direct_gap_eV": 4.34, "magnetic_order": "antiferromagnetic", "net_spin_moment_μB_per_formula_unit": 0.0, "largest_atomic_spin_moment_μB": 2.64}, "notes_on_the_results": {"notes": ["Relaxed Li₃NiCoMnO₆: space group C2, 12 atoms in the primitive cell, 8.32 Å³ per atom, 4.81 g/cm³", "Neighbours: Li1, Li2 and Li3 have 6 O at 2.02 to 2.17 Å [LiO₆ octahedron, angles 82 to 98°]. Ni has 6 O (4 at 2.04 and 2 at 2.05 Å) [NiO₆ octahedron, angles 83 to 96°]. Co has 6 O (4 at 1.92 and 2 at 1.93 Å) [CoO₆ octahedron, angles 83 to 93°]. Mn has 6 O (4 at 1.90 and 2 at 1.91 Å) [MnO₆ octahedron, angles 84 to 93°]. O1, O2 and O3 have 1 Mn at 1.90 to 1.91 Å, 1 Co at 1.92 to 1.93 Å, 3 Li at 2.02 to 2.17 Å and 1 Ni at 2.04 to 2.05 Å. The shortest Li–Li distance is 2.82 Å, Ni–Mn 2.84 Å, Ni–Co 2.85 Å, Co–Mn 2.85 Å, Li–Co 2.87 Å, Li–Mn 2.88 Å and Li–Ni 2.88 Å.", "Formation energy: −1.829 eV per atom, from bcc Li (space group Im-3m), fcc Ni (space group Fm-3m, antiferromagnetic in the lowest state that our search found in PBE0, unlike the real metal), ferromagnetic fcc Co (space group Fm-3m; PBE0 puts this form 130 meV per atom lower than hcp Co), antiferromagnetic δ-Mn (space group Im-3m, not its usual form) and O₂ molecules.", "Magnetism: antiferromagnetic, with no net moment. Spins are opposed in 2/3 of the Mn–Ni pairs at 2.85 Å. The spins form alternating (100) layers, 2.3 Å apart. The moments within atomic spheres, whose radii are about 0.4 of each atom's shortest bond and so grow with it, are Ni ±1.68, Mn ±2.64, O1 ±0.05, O2 ±0.05, O3 ±0.05 μB. r²SCAN searched the magnetic orders from 18 collinear starts, and its best with opposed spins was then relaxed in PBE0, as were parallel spins. In PBE0 it lies 2.4 meV per Ni or Mn atom below them. In r²SCAN itself, the best order with opposed spins lies 6.8 meV per Ni or Mn atom below parallel spins.", "r²SCAN had relaxed the crystal to 8.32 Å³ per atom.", "The hcp Co that was compared keeps the crystal's symmetry. In our tests in HSE06, a state of its d orbitals with lower symmetry lay up to 0.11 eV per atom below that, though still above fcc Co. Elemental Ni's magnetic order and energy are in doubt, since its d orbitals have several states. In our tests in HSE06, a ferromagnet of lower symmetry lay 0.05 eV per atom below the cubic one that was compared.", "Band gap (PBE0): 4.23 eV, indirect. The least direct gap is 4.34 eV. That is in the zone of the magnetic cell, which is twice as large as the crystal's primitive cell and folds its bands. If this gap lies between the filled and the empty d levels of Co, a hybrid may overstate it, since in pyrite HSE06 sets such levels over 1 eV farther apart than GW does (Zhang and Jiang, 2021, Front. Chem. 9, 747972). On this structure r²SCAN's gap is 1.76 eV, and its least direct gap is 1.84 eV."]}, "run_times": {"this_calculation": ["r²SCAN single point, 29 runs: from 4 s (12 atoms, 63 k-points, light settings) to 38 s (12 atoms, 100 k-points, spin-polarised) on 4 vCPUs, summing to 8.3 min.", "r²SCAN single point, 33 runs (spin-polarised): from 5 s (24 atoms, 32 k-points, light settings) to 34 s (24 atoms, 245 k-points) on 16 vCPUs, summing to 7.3 min.", "r²SCAN relaxation, 5 runs (spin-polarised): from 7 s (12 atoms, 100 k-points, 5 steps) to 43 s (12 atoms, 192 k-points, 9 steps) on 16 vCPUs, summing to 1.8 min.", "PBE0 single point, 3 runs (spin-polarised): from 30 s (12 atoms, 4×4×4 k-mesh) to 53 s (24 atoms, 32 k-points) on 16 vCPUs (AMD EPYC), summing to 2.0 min.", "PBEsol+U single point, 4 runs (spin-polarised): from 5 s (12 atoms, 3×3×3 k-mesh) to 9 s (24 atoms, 12 k-points) on 4 vCPUs (AMD EPYC), summing to 28 s.", "PBE0 single point, 3 runs (spin-polarised): from 59 s (12 atoms, 4×4×4 k-mesh) to 4.0 min (24 atoms, 32 k-points) on 16 vCPUs (AMD EPYC), summing to 6.0 min.", "PBEsol+U search for the lowest filling of the orbitals (12 atoms, 3×3×3 k-mesh, spin-polarised, light settings): 88 s on 4 vCPUs (AMD EPYC).", "PBE0 relaxation, 2 runs (spin-polarised, 5 steps): 2.0 min (12 atoms, 4×4×4 k-mesh) and 2.9 min (24 atoms, 32 k-points) on 16 vCPUs.", "r²SCAN single point with band energies, 3 runs (24 atoms, 224 k-points, spin-polarised): from 19 s (bands at 20 k-points) to 40 s (bands at 124 k-points) on 16 vCPUs (AMD EPYC), summing to 87 s.", "PBE0 single point with band energies (24 atoms, 40 k-points, bands at 7 k-points, spin-polarised): 3.1 min on 16 vCPUs (Intel Xeon).", "Together these used 7.8 vCPU-hours."]}}